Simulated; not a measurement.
{"formula": "ThOS", "space_group": "P4/nmm", "property": "relaxed structure and formation energy", "method": {"name": "r²SCAN", "program": "our DFT code", "known_error": "On oxides and halides in our tests, it missed measured formation enthalpies by 0.07 eV per atom and volumes by 1% on average. Its competing phases and elements may have used any of our builds. Put on one zero, their energies agreed within 0.13 meV per atom in nine of ten, but about one magnetic run in fifty ended in another state."}, "notes": ["A learned potential took the relaxation's first steps, and DFT finished it. No distortion of lower symmetry was looked for, except any that an order of spins or orbitals brings, so the crystal may be unstable against one.", "The values with spin–orbit coupling rest on a further run, with no atom moved. All the others leave it out. In our tests on ThN and ThTe, the coupling raised the formation energy by 0.01 eV per atom in our DFT code, but by 0.06 and 0.03 in VASP.", "The hull is built from a list of measured and predicted phases of these elements, in the same method. Most of those were relaxed by a learned potential and then loosely by DFT, which in a few left the potential's cell as it was.", "In our tests the cohesive energies of Th to Cm missed by up to 1 eV per atom.", "The formation energy is relative to fcc Th, O₂ molecules and orthorhombic S₈.", "Our list of phases has no other structure of this formula, so none was compared.", "Thorium has no stable isotope, so this crystal is radioactive.", "The gap in r²SCAN is typically 20 to 30% too narrow, by our tests.", "With spin–orbit coupling a gap in r²SCAN is usually too narrow, so it needn't be nearer the real one than the gap without."], "values": {"formation_energy_eV_per_atom": -3.358, "energy_above_hull_meV_per_atom": 0, "cohesive_energy_eV_per_atom": 7.27, "band_gap_eV": 1.53, "gap_is_direct": true, "least_direct_gap_eV": 1.53, "density_g_per_cm3": 8.68, "volume_Å3_per_atom": 17.85, "magnetic_order": "none", "formation_energy_with_spin_orbit_eV_per_atom": -3.357, "band_gap_with_spin_orbit_eV": 1.41, "least_direct_gap_with_spin_orbit_eV": 1.41, "dimensions_of_bonding": 3, "is_polar": false, "nearest_neighbours_Å": {"Th–O": 2.4, "Th–S": 2.98}, "neighbours": {"Th": "4 O at 2.40 Å and 5 S (1 at 2.98 and 4 at 3.02 Å) [1 more S at 3.79 Å]", "O": "4 Th at 2.40 Å", "S": "5 Th (1 at 2.98 and 4 at 3.02 Å)"}, "shortest_distances_of_other_pairs_Å": {"Th–Th": 3.9}, "lowest_mixture_of_other_formulas": [{"formula": "ThO2", "space_group": "Fm-3m", "share_of_atoms": 0.5, "formation_energy_eV_per_atom": -4.194, "structure_is_from": "the Materials Project"}, {"formula": "ThS2", "space_group": "Fm-3m", "share_of_atoms": 0.5, "formation_energy_eV_per_atom": -2.315, "structure_is_from": "Alexandria"}], "energy_above_that_mixture_meV_per_atom": -103}, "measured": ["Measured at 100 K: a = 3.958 Å and c = 6.747 Å (Koscielski et al., Inorganic Chemistry, 2012; COD 4329799). The relaxed volume is 1.3% larger. In the measured cell, the relaxed fractional coordinates put every atom within 0.01 Å of its measured place.", "The measured optical gap is 2.22 eV, at an unstated temperature, by optical absorption, on a single crystal, taken here to be of the form with space group P4/nmm (Koscielski et al., Inorganic Chemistry, 2012).", "Measured: band gap 2.22 eV (single crystal, single-crystal optical absorption).", "Measured: density 8.78 g/cm³ (PbFCl type, X-ray density).", "Measured: volume 17.62 Å³/atom (100 K, diffraction).", "Measured: volume 17.66 Å³/atom (diffraction)."], "structure": {"origin_choice": 2, "cell": {"a": 3.977, "c": 6.772}, "sites": [["Th", "2c", 0.25, 0.25, 0.1995], ["O", "2a", 0.75, 0.25, 0], ["S", "2c", 0.25, 0.25, 0.6393]], "relaxed_in": "r²SCAN", "before_relaxation": {"source": "a measured one from the Crystallography Open Database", "space_group": "P4/nmm", "origin_choice": 2, "cell": {"a": 3.958, "c": 6.747}, "sites": [["Th", "2c", 0.25, 0.25, 0.2008], ["O", "2a", 0.75, 0.25, 0], ["S", "2c", 0.25, 0.25, 0.6383]]}}, "notes_on_the_results": {"notes": ["Through its 4 O and 5 S, Th shares faces with 4 Th, edges with 8 Th, and corners with 4 Th.", "The ThS₂ in the mixture lies 13 meV per atom below a measured form, which is in space group Pnma (COD 7222862).", "The relaxed crystal is itself among the listed phases, one from the Materials Project, and the Materials Project or the COD lists a sample in its space group.", "No moments survive from a start with parallel spins.", "The band gap is direct, at Γ."]}, "run_times": {"relaxation_and_ground_state": ["Our DFT code, r²SCAN single point, 3 runs (6 atoms): from 5 s (75 k-points) to 15 s (384 k-points) on 4 vCPUs (Intel Xeon), summing to 26 s.", "Our DFT code, r²SCAN relaxation (6 atoms, 96 k-points, 7 steps): 8 s on 4 vCPUs (Intel Xeon).", "Our DFT code, r²SCAN single point with band energies, 2 runs (6 atoms, 96 k-points): 5 s (bands at 78 k-points) and 8 s (bands at 3 k-points) on 4 vCPUs (Intel Xeon).", "Our DFT code, r²SCAN+SOC single point with band energies (6 atoms, 75 k-points, bands at 11 k-points): 9 s on 4 vCPUs (Intel Xeon).", "Our DFT code, r²SCAN+SOC single point with band energies (6 atoms, 75 k-points, with a search for the band edges over many further k-points): 5 s on 16 vCPUs (Intel Xeon).", "Together these used 5.1 vCPU-minutes."]}}